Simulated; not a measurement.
{"series": "A molecule breaks one of a surface atom's bonds (the proton's relay: H₂O; the surface: Si(111), with one H on each top Si atom; the site: 1; the bond: to H; the atom's end groups: H; the atom's bonds to the solid: 3)", "what_changes": "the etchant", "about": "These values are gathered from the members' own records, and the series may have further members that aren't given here. A pair of members is compared in the methods that have both. The methods disagree on it if two put it in opposite orders, each by more than any stated margin, and it's otherwise too close to tell if one is within that margin. Signs are counted likewise. A percentage is null where the mean size is within the margin. Agreement between methods doesn't show that they're right.", "quantities": [{"quantity": "the barrier from the lowest earlier minimum on the surface to the saddle, in eV", "methods_and_checks": ["Plane-wave PAW DFT on slabs in the DFT code, with no zero-point terms. A learned potential proposed the structures, r²SCAN+rVV10 converged them, and any other method is a single point on those. Where 17 saddles from the same search were set against experiments, mostly for small molecules on silicon and metals, r²SCAN+rVV10's energy from the gas was off by 0.38 eV on average (70% of their mean size), and too low in 16. Against seven measured activation energies of eliminations from silanes, halodisilanes and germanes in the gas, r²SCAN+rVV10 with zero-point terms was off by 0.18 eV on average (8%), and missed our mark on the changes between like reactions (0.28 eV off, or about 100% of their mean size). On those molecules ωB97M-V (7%) and CCSD(T) (5%) met our marks. The highest step of one atom's removal didn't predict the measured activation energies of eight whole etches of Si and SiO₂, and missed our mark. Three of those, all by halogens or their atoms, had a stage for which no path to a stable product was found, and the other five were off by 0.8 eV on average (about 80%). RPBE has no dispersion term, so can put a state that dispersion binds, as it does a large adsorbed molecule, far too high. The methods' agreement is therefore also counted without it. A value “on a cluster” is a hybrid's on the slab, corrected to the named method on a cluster that is cut from it, and so isn't independent of that hybrid's."], "members": [{"member": "HF", "r²SCAN+rVV10": 1.12, "CCSD(T) on a cluster": 1.52, "HSE06-D3(BJ)": 1.3, "rev-vdW-DF2": 1.1, "RPBE": 1.43, "ωB97M-V": 1.37}, {"member": "H₂O", "r²SCAN+rVV10": 1.13, "CCSD(T) on a cluster": 1.57, "HSE06-D3(BJ)": 1.26, "rev-vdW-DF2": 1.12, "RPBE": 1.44, "ωB97M-V": 1.47}], "agreement": {"margin": 0.03, "all methods but CCSD(T) on a cluster and RPBE": {"on_each_member's_sign": {"agree": 2, "disagree": 0}, "on_each_pair's_order": {"agree": 0, "disagree": 1}}, "all methods": {"on_each_member's_sign": {"agree": 2, "disagree": 0}, "on_each_pair's_order": {"agree": 0, "disagree": 1}}, "HSE06-D3(BJ) against r²SCAN+rVV10": {"on_each_member's_sign": {"agree": 2, "disagree": 0}, "on_each_pair's_order": {"agree": 0, "disagree": 0, "too_close_to_tell": 1}, "mean_difference": 0.155, "mean_absolute_difference_as_percent_of_the_mean_size": 13.8, "mean_absolute_difference_in_changes_between_members_as_percent_of_their_mean_size": null}, "rev-vdW-DF2 against r²SCAN+rVV10": {"on_each_member's_sign": {"agree": 2, "disagree": 0}, "on_each_pair's_order": {"agree": 0, "disagree": 0, "too_close_to_tell": 1}, "mean_difference": -0.015, "mean_absolute_difference_as_percent_of_the_mean_size": 1.3, "mean_absolute_difference_in_changes_between_members_as_percent_of_their_mean_size": null}, "ωB97M-V against r²SCAN+rVV10": {"on_each_member's_sign": {"agree": 2, "disagree": 0}, "on_each_pair's_order": {"agree": 0, "disagree": 0, "too_close_to_tell": 1}, "mean_difference": 0.295, "mean_absolute_difference_as_percent_of_the_mean_size": 26.2, "mean_absolute_difference_in_changes_between_members_as_percent_of_their_mean_size": null}, "CCSD(T) on a cluster against r²SCAN+rVV10": {"on_each_member's_sign": {"agree": 2, "disagree": 0}, "on_each_pair's_order": {"agree": 0, "disagree": 0, "too_close_to_tell": 1}, "mean_difference": 0.42, "mean_absolute_difference_as_percent_of_the_mean_size": 37.3, "mean_absolute_difference_in_changes_between_members_as_percent_of_their_mean_size": null}, "RPBE against r²SCAN+rVV10": {"on_each_member's_sign": {"agree": 2, "disagree": 0}, "on_each_pair's_order": {"agree": 0, "disagree": 0, "too_close_to_tell": 1}, "mean_difference": 0.31, "mean_absolute_difference_as_percent_of_the_mean_size": 27.6, "mean_absolute_difference_in_changes_between_members_as_percent_of_their_mean_size": null}}}, {"quantity": "the largest rise on the whole way from the reactants to the products, any desorption included, in eV", "methods_and_checks": ["Plane-wave PAW DFT on slabs in the DFT code, with no zero-point terms. A learned potential proposed the structures, r²SCAN+rVV10 converged them, and any other method is a single point on those. Where 17 saddles from the same search were set against experiments, mostly for small molecules on silicon and metals, r²SCAN+rVV10's energy from the gas was off by 0.38 eV on average (70% of their mean size), and too low in 16. Against seven measured activation energies of eliminations from silanes, halodisilanes and germanes in the gas, r²SCAN+rVV10 with zero-point terms was off by 0.18 eV on average (8%), and missed our mark on the changes between like reactions (0.28 eV off, or about 100% of their mean size). On those molecules ωB97M-V (7%) and CCSD(T) (5%) met our marks. The highest step of one atom's removal didn't predict the measured activation energies of eight whole etches of Si and SiO₂, and missed our mark. Three of those, all by halogens or their atoms, had a stage for which no path to a stable product was found, and the other five were off by 0.8 eV on average (about 80%). RPBE has no dispersion term, so can put a state that dispersion binds, as it does a large adsorbed molecule, far too high. The methods' agreement is therefore also counted without it. A value “on a cluster” is a hybrid's on the slab, corrected to the named method on a cluster that is cut from it, and so isn't independent of that hybrid's."], "members": [{"member": "HF", "r²SCAN+rVV10": 1.12, "CCSD(T) on a cluster": 1.52, "HSE06-D3(BJ)": 1.3, "rev-vdW-DF2": 1.1, "RPBE": 1.43, "ωB97M-V": 1.37}, {"member": "H₂O", "r²SCAN+rVV10": 1.13, "CCSD(T) on a cluster": 1.57, "HSE06-D3(BJ)": 1.26, "rev-vdW-DF2": 1.12, "RPBE": 1.48, "ωB97M-V": 1.47}], "agreement": {"margin": 0.03, "all methods but CCSD(T) on a cluster and RPBE": {"on_each_member's_sign": {"agree": 2, "disagree": 0}, "on_each_pair's_order": {"agree": 0, "disagree": 1}}, "all methods": {"on_each_member's_sign": {"agree": 2, "disagree": 0}, "on_each_pair's_order": {"agree": 0, "disagree": 1}}, "HSE06-D3(BJ) against r²SCAN+rVV10": {"on_each_member's_sign": {"agree": 2, "disagree": 0}, "on_each_pair's_order": {"agree": 0, "disagree": 0, "too_close_to_tell": 1}, "mean_difference": 0.155, "mean_absolute_difference_as_percent_of_the_mean_size": 13.8, "mean_absolute_difference_in_changes_between_members_as_percent_of_their_mean_size": null}, "rev-vdW-DF2 against r²SCAN+rVV10": {"on_each_member's_sign": {"agree": 2, "disagree": 0}, "on_each_pair's_order": {"agree": 0, "disagree": 0, "too_close_to_tell": 1}, "mean_difference": -0.015, "mean_absolute_difference_as_percent_of_the_mean_size": 1.3, "mean_absolute_difference_in_changes_between_members_as_percent_of_their_mean_size": null}, "ωB97M-V against r²SCAN+rVV10": {"on_each_member's_sign": {"agree": 2, "disagree": 0}, "on_each_pair's_order": {"agree": 0, "disagree": 0, "too_close_to_tell": 1}, "mean_difference": 0.295, "mean_absolute_difference_as_percent_of_the_mean_size": 26.2, "mean_absolute_difference_in_changes_between_members_as_percent_of_their_mean_size": null}, "CCSD(T) on a cluster against r²SCAN+rVV10": {"on_each_member's_sign": {"agree": 2, "disagree": 0}, "on_each_pair's_order": {"agree": 0, "disagree": 0, "too_close_to_tell": 1}, "mean_difference": 0.42, "mean_absolute_difference_as_percent_of_the_mean_size": 37.3, "mean_absolute_difference_in_changes_between_members_as_percent_of_their_mean_size": null}, "RPBE against r²SCAN+rVV10": {"on_each_member's_sign": {"agree": 2, "disagree": 0}, "on_each_pair's_order": {"agree": 0, "disagree": 0, "too_close_to_tell": 1}, "mean_difference": 0.33, "mean_absolute_difference_as_percent_of_the_mean_size": 29.3, "mean_absolute_difference_in_changes_between_members_as_percent_of_their_mean_size": null}}}, {"quantity": "the saddle's energy from the gas, in eV", "methods_and_checks": ["Plane-wave PAW DFT on slabs in the DFT code, with no zero-point terms. A learned potential proposed the structures, r²SCAN+rVV10 converged them, and any other method is a single point on those. Where 17 saddles from the same search were set against experiments, mostly for small molecules on silicon and metals, r²SCAN+rVV10's energy from the gas was off by 0.38 eV on average (70% of their mean size), and too low in 16. Against seven measured activation energies of eliminations from silanes, halodisilanes and germanes in the gas, r²SCAN+rVV10 with zero-point terms was off by 0.18 eV on average (8%), and missed our mark on the changes between like reactions (0.28 eV off, or about 100% of their mean size). On those molecules ωB97M-V (7%) and CCSD(T) (5%) met our marks. The highest step of one atom's removal didn't predict the measured activation energies of eight whole etches of Si and SiO₂, and missed our mark. Three of those, all by halogens or their atoms, had a stage for which no path to a stable product was found, and the other five were off by 0.8 eV on average (about 80%). RPBE has no dispersion term, so can put a state that dispersion binds, as it does a large adsorbed molecule, far too high. The methods' agreement is therefore also counted without it. A value “on a cluster” is a hybrid's on the slab, corrected to the named method on a cluster that is cut from it, and so isn't independent of that hybrid's."], "members": [{"member": "HF", "r²SCAN+rVV10": 0.43, "CCSD(T) on a cluster": 0.93, "HSE06-D3(BJ)": 0.67, "rev-vdW-DF2": 0.48, "RPBE": 1.23, "ωB97M-V": 0.75}, {"member": "H₂O", "r²SCAN+rVV10": 0.63, "CCSD(T) on a cluster": 1.12, "HSE06-D3(BJ)": 0.8, "rev-vdW-DF2": 0.68, "RPBE": 1.48, "ωB97M-V": 0.99}], "agreement": {"margin": 0.03, "all methods but CCSD(T) on a cluster and RPBE": {"on_each_member's_sign": {"agree": 2, "disagree": 0}, "on_each_pair's_order": {"agree": 1, "disagree": 0}}, "all methods": {"on_each_member's_sign": {"agree": 2, "disagree": 0}, "on_each_pair's_order": {"agree": 1, "disagree": 0}}, "HSE06-D3(BJ) against r²SCAN+rVV10": {"on_each_member's_sign": {"agree": 2, "disagree": 0}, "on_each_pair's_order": {"agree": 1, "disagree": 0}, "mean_difference": 0.205, "mean_absolute_difference_as_percent_of_the_mean_size": 38.7, "mean_absolute_difference_in_changes_between_members_as_percent_of_their_mean_size": 35.0}, "rev-vdW-DF2 against r²SCAN+rVV10": {"on_each_member's_sign": {"agree": 2, "disagree": 0}, "on_each_pair's_order": {"agree": 1, "disagree": 0}, "mean_difference": 0.05, "mean_absolute_difference_as_percent_of_the_mean_size": 9.4, "mean_absolute_difference_in_changes_between_members_as_percent_of_their_mean_size": 0.0}, "ωB97M-V against r²SCAN+rVV10": {"on_each_member's_sign": {"agree": 2, "disagree": 0}, "on_each_pair's_order": {"agree": 1, "disagree": 0}, "mean_difference": 0.34, "mean_absolute_difference_as_percent_of_the_mean_size": 64.2, "mean_absolute_difference_in_changes_between_members_as_percent_of_their_mean_size": 20.0}, "CCSD(T) on a cluster against r²SCAN+rVV10": {"on_each_member's_sign": {"agree": 2, "disagree": 0}, "on_each_pair's_order": {"agree": 1, "disagree": 0}, "mean_difference": 0.495, "mean_absolute_difference_as_percent_of_the_mean_size": 93.4, "mean_absolute_difference_in_changes_between_members_as_percent_of_their_mean_size": 5.0}, "RPBE against r²SCAN+rVV10": {"on_each_member's_sign": {"agree": 2, "disagree": 0}, "on_each_pair's_order": {"agree": 1, "disagree": 0}, "mean_difference": 0.825, "mean_absolute_difference_as_percent_of_the_mean_size": 155.7, "mean_absolute_difference_in_changes_between_members_as_percent_of_their_mean_size": 25.0}}}, {"quantity": "the adsorption energy, in eV", "methods_and_checks": ["Plane-wave PAW DFT on slabs in the DFT code, with no zero-point terms. A learned potential proposed the structures, r²SCAN+rVV10 converged them, and any other method is a single point on those. Where 17 saddles from the same search were set against experiments, mostly for small molecules on silicon and metals, r²SCAN+rVV10's energy from the gas was off by 0.38 eV on average (70% of their mean size), and too low in 16. Against seven measured activation energies of eliminations from silanes, halodisilanes and germanes in the gas, r²SCAN+rVV10 with zero-point terms was off by 0.18 eV on average (8%), and missed our mark on the changes between like reactions (0.28 eV off, or about 100% of their mean size). On those molecules ωB97M-V (7%) and CCSD(T) (5%) met our marks. The highest step of one atom's removal didn't predict the measured activation energies of eight whole etches of Si and SiO₂, and missed our mark. Three of those, all by halogens or their atoms, had a stage for which no path to a stable product was found, and the other five were off by 0.8 eV on average (about 80%). RPBE has no dispersion term, so can put a state that dispersion binds, as it does a large adsorbed molecule, far too high. The methods' agreement is therefore also counted without it. A value “on a cluster” is a hybrid's on the slab, corrected to the named method on a cluster that is cut from it, and so isn't independent of that hybrid's."], "members": [{"member": "HF", "r²SCAN+rVV10": -0.68, "CCSD(T) on a cluster": -0.59, "HSE06-D3(BJ)": -0.63, "rev-vdW-DF2": -0.62, "RPBE": -0.2, "ωB97M-V": -0.63}, {"member": "H₂O", "r²SCAN+rVV10": -0.49, "CCSD(T) on a cluster": -0.46, "HSE06-D3(BJ)": -0.46, "rev-vdW-DF2": -0.44, "RPBE": 0.04, "ωB97M-V": -0.48}], "agreement": {"margin": 0.03, "all methods but CCSD(T) on a cluster and RPBE": {"on_each_member's_sign": {"agree": 2, "disagree": 0}, "on_each_pair's_order": {"agree": 1, "disagree": 0}}, "all methods": {"on_each_member's_sign": {"agree": 1, "disagree": 1}, "on_each_pair's_order": {"agree": 1, "disagree": 0}}, "HSE06-D3(BJ) against r²SCAN+rVV10": {"on_each_member's_sign": {"agree": 2, "disagree": 0}, "on_each_pair's_order": {"agree": 1, "disagree": 0}, "mean_difference": 0.04, "mean_absolute_difference_as_percent_of_the_mean_size": 6.8, "mean_absolute_difference_in_changes_between_members_as_percent_of_their_mean_size": 10.5}, "rev-vdW-DF2 against r²SCAN+rVV10": {"on_each_member's_sign": {"agree": 2, "disagree": 0}, "on_each_pair's_order": {"agree": 1, "disagree": 0}, "mean_difference": 0.055, "mean_absolute_difference_as_percent_of_the_mean_size": 9.4, "mean_absolute_difference_in_changes_between_members_as_percent_of_their_mean_size": 5.3}, "ωB97M-V against r²SCAN+rVV10": {"on_each_member's_sign": {"agree": 2, "disagree": 0}, "on_each_pair's_order": {"agree": 1, "disagree": 0}, "mean_difference": 0.03, "mean_absolute_difference_as_percent_of_the_mean_size": 5.1, "mean_absolute_difference_in_changes_between_members_as_percent_of_their_mean_size": 21.1}, "CCSD(T) on a cluster against r²SCAN+rVV10": {"on_each_member's_sign": {"agree": 2, "disagree": 0}, "on_each_pair's_order": {"agree": 1, "disagree": 0}, "mean_difference": 0.06, "mean_absolute_difference_as_percent_of_the_mean_size": 10.3, "mean_absolute_difference_in_changes_between_members_as_percent_of_their_mean_size": 31.6}, "RPBE against r²SCAN+rVV10": {"on_each_member's_sign": {"agree": 1, "disagree": 1}, "on_each_pair's_order": {"agree": 1, "disagree": 0}, "mean_difference": 0.505, "mean_absolute_difference_as_percent_of_the_mean_size": 86.3, "mean_absolute_difference_in_changes_between_members_as_percent_of_their_mean_size": 26.3}}}, {"quantity": "the reaction energy, in eV", "methods_and_checks": ["Plane-wave PAW DFT on slabs in the DFT code, with no zero-point terms. A learned potential proposed the structures, r²SCAN+rVV10 converged them, and any other method is a single point on those. Where 17 saddles from the same search were set against experiments, mostly for small molecules on silicon and metals, r²SCAN+rVV10's energy from the gas was off by 0.38 eV on average (70% of their mean size), and too low in 16. Against seven measured activation energies of eliminations from silanes, halodisilanes and germanes in the gas, r²SCAN+rVV10 with zero-point terms was off by 0.18 eV on average (8%), and missed our mark on the changes between like reactions (0.28 eV off, or about 100% of their mean size). On those molecules ωB97M-V (7%) and CCSD(T) (5%) met our marks. The highest step of one atom's removal didn't predict the measured activation energies of eight whole etches of Si and SiO₂, and missed our mark. Three of those, all by halogens or their atoms, had a stage for which no path to a stable product was found, and the other five were off by 0.8 eV on average (about 80%). RPBE has no dispersion term, so can put a state that dispersion binds, as it does a large adsorbed molecule, far too high. The methods' agreement is therefore also counted without it. A value “on a cluster” is a hybrid's on the slab, corrected to the named method on a cluster that is cut from it, and so isn't independent of that hybrid's."], "members": [{"member": "HF", "r²SCAN+rVV10": -1.02, "CCSD(T) on a cluster": -0.91, "HSE06-D3(BJ)": -0.84, "rev-vdW-DF2": -0.98, "RPBE": -0.85, "ωB97M-V": -0.94}, {"member": "H₂O", "r²SCAN+rVV10": -0.61, "CCSD(T) on a cluster": -0.53, "HSE06-D3(BJ)": -0.47, "rev-vdW-DF2": -0.59, "RPBE": -0.38, "ωB97M-V": -0.54}], "agreement": {"margin": 0.03, "all methods but CCSD(T) on a cluster and RPBE": {"on_each_member's_sign": {"agree": 2, "disagree": 0}, "on_each_pair's_order": {"agree": 1, "disagree": 0}}, "all methods": {"on_each_member's_sign": {"agree": 2, "disagree": 0}, "on_each_pair's_order": {"agree": 1, "disagree": 0}}, "HSE06-D3(BJ) against r²SCAN+rVV10": {"on_each_member's_sign": {"agree": 2, "disagree": 0}, "on_each_pair's_order": {"agree": 1, "disagree": 0}, "mean_difference": 0.16, "mean_absolute_difference_as_percent_of_the_mean_size": 19.6, "mean_absolute_difference_in_changes_between_members_as_percent_of_their_mean_size": 9.8}, "rev-vdW-DF2 against r²SCAN+rVV10": {"on_each_member's_sign": {"agree": 2, "disagree": 0}, "on_each_pair's_order": {"agree": 1, "disagree": 0}, "mean_difference": 0.03, "mean_absolute_difference_as_percent_of_the_mean_size": 3.7, "mean_absolute_difference_in_changes_between_members_as_percent_of_their_mean_size": 4.9}, "ωB97M-V against r²SCAN+rVV10": {"on_each_member's_sign": {"agree": 2, "disagree": 0}, "on_each_pair's_order": {"agree": 1, "disagree": 0}, "mean_difference": 0.075, "mean_absolute_difference_as_percent_of_the_mean_size": 9.2, "mean_absolute_difference_in_changes_between_members_as_percent_of_their_mean_size": 2.4}, "CCSD(T) on a cluster against r²SCAN+rVV10": {"on_each_member's_sign": {"agree": 2, "disagree": 0}, "on_each_pair's_order": {"agree": 1, "disagree": 0}, "mean_difference": 0.095, "mean_absolute_difference_as_percent_of_the_mean_size": 11.7, "mean_absolute_difference_in_changes_between_members_as_percent_of_their_mean_size": 7.3}, "RPBE against r²SCAN+rVV10": {"on_each_member's_sign": {"agree": 2, "disagree": 0}, "on_each_pair's_order": {"agree": 1, "disagree": 0}, "mean_difference": 0.2, "mean_absolute_difference_as_percent_of_the_mean_size": 24.5, "mean_absolute_difference_in_changes_between_members_as_percent_of_their_mean_size": 14.6}}}]}